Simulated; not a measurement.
{"formula": "BaCaGa4O8", "space_group": "Imm2", "property": "point defect", "of": {"defect": "O vacancy", "site": ["O", "4d", 0, 0.3262, 0.0786]}, "method": {"name": "DD-RSH-CAM supercell at one k-point, with the atoms held where r²SCAN left them after a search in PBEsol, and corrected for its size", "program": "VASP 6.6.1, with our DFT code for the band gap and the permittivities, and pydefect 0.10.1 for the correction", "known_error": "Seven anion vacancies' levels were 0.2 eV from measured ones on average."}, "notes": ["Only the nearest neighbours are listed, so longer bonds may be left out.", "In our tests on nine oxides of Zn, Cd or main-group metals, DD-RSH-CAM's gap was always wider than the measured one, by 0.7 eV on average. So this gap may be too wide, and levels may lie nearer one edge or both than is given.", "The remaining notes are on the crystal's structure and ground state.", "The gap in r²SCAN is typically 20 to 30% too narrow, by our tests."], "caution": "Some of these results are doubtful; see the notes after them.", "structure": {"cell": {"a": 8.235, "b": 9.185, "c": 5.159}, "sites": [["Ba", "2a", 0, 0, 0], ["Ca", "2b", 0, 0.5, 0.4207], ["Ga", "8e", 0.2084, 0.3325, 0.9495], ["O", "4c", 0.1925, 0, 0.5633], ["O", "4d", 0, 0.3262, 0.0786], ["O", "8e", 0.2047, 0.3345, 0.5918]], "relaxed_in": "r²SCAN", "starting_structure": "a measured one from the Crystallography Open Database"}, "values": {"host_band_gap_eV": 6.77, "stable_charges": [2, 0], "further_charges_may_be_stable": true, "transition_levels": [{"charges": "+2/0", "above_valence_band_eV": 4.12, "below_conduction_band_eV": 2.66}]}, "ground_state": {"method": "r²SCAN", "program": "our DFT code", "energy_above_hull_meV_per_atom": 0, "magnetic_order": "none"}, "notes_on_the_results": {"notes": ["Charges from +2 to 0 were calculated, in a supercell of 56 atoms whose images lie 9.7 Å apart. There, at one mean-value k-point, away from Γ, VASP relaxed ten defect structures with PBEsol, and then, with r²SCAN, the best at each charge that the defect held. A relaxation stops, often at its first step in the second functional, once it is predicted to gain under 4 meV more in the first or 8 meV in the second, and that gain is counted. One that runs out of steps may have up to 50 meV left. The size correction (after Kumagai and Oba) uses a static permittivity of 10.9 to 11.9 by axis. Of three sites it is on the one that is lowest at a charge of +2, by 0.63 and 1.09 eV in PBEsol. Its other charges were started only there, and on another site its levels may differ.", "VASP then ran DD-RSH-CAM on three of the defect's structures and on the perfect cell, with the atoms held. Those are the states that were stable in r²SCAN or might become so, and the hybrid hasn't tested any other charge. The valence-band top is the perfect cell's highest level, moved by r²SCAN's step from its k-point to the true top, and the gap of 6.8 eV is DD-RSH-CAM's by our DFT code. DD-RSH-CAM's share of exact exchange falls from 100% at short range to 30% at long range, which is the inverse of the crystal's electronic permittivity, and is half way between at 0.3 Å.", "As the Fermi level rises through the gap, the defect's charge goes from +2 to 0. (+2/0) lies 4.12 eV above the valence-band top and 2.66 eV below the conduction-band bottom. It takes more than one electron at once (negative U), and there the charge +1 lies 0.56 eV higher. No negative state was found to be stable in the gap.", "Counting from the valence-band top, the study from r²SCAN's energies, in HSE06's gap of 4.9 eV, has (+2/0) at 2.59 eV. That puts (+2/0) 2.34 eV below HSE06's conduction-band bottom.", "At a charge of +2, one Ga atom nearby moves 1.0 Å away from the site, and then has 4 O at 1.81 to 2.13 Å, while one other Ga atom moves 1.0 Å away from the site. At a charge of 0, its 2 nearest Ga (at first 1.84 Å away) move about 0.4 Å inwards.", "At a charge of 0, DD-RSH-CAM leaves a force of 0.8 eV/Å, net of any in the perfect cell, on an atom, so that state might gain up to some tenths of an eV by relaxing.", "No run was made at a negative charge, since the search stops where PBEsol shows no level of the defect's own for more electrons, so such a state isn't ruled out."]}, "run_times": {"this_property": ["Our DFT code, r²SCAN DFPT permittivity and Born charges with their ground state (14 atoms, 45 k-points, further k-points of its own for the field's response): 12 s on 16 vCPUs (AMD EPYC).", "Our DFT code, RPA@r²SCAN dielectric matrix at one q-point with its ground state (14 atoms, 3 k-points, 814 empty bands, 150 eV screening cutoff): 18 s on 16 vCPUs (Intel Xeon).", "Our DFT code, DD-RSH-CAM single point (14 atoms, 32 k-points): 47 s on 16 vCPUs (Intel Xeon).", "Our DFT code, DD-RSH-CAM's screened stand-in single point with band energies (14 atoms, 32 k-points, bands at 1 k-point): 72 s on 16 vCPUs (Intel Xeon).", "Our DFT code, r²SCAN single point (14 atoms, 45 k-points): 12 s on 4 vCPUs (Intel Xeon).", "Our DFT code, HSE06 single point with band energies (14 atoms, 32 k-points, bands at 1 k-point): 92 s on 16 vCPUs (Intel Xeon).", "Our DFT code, r²SCAN single point with band energies (14 atoms, 144 k-points, bands at 4 k-points): 12 s on 4 vCPUs (AMD EPYC).", "Our DFT code, r²SCAN DFPT Γ-point phonons, permittivity and Born charges with their ground state (14 atoms, 45 k-points, further k-points of its own for the field's response): 32 s on 16 vCPUs (AMD EPYC).", "pydefect, finite-size charge corrections, 10 runs: 2 to 3 s each on 4 vCPUs, summing to 22 s.", "Its runs, timed or not, include those on the perfect crystal, and the semilocal search for the defect's structures."]}}